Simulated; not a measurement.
{"formula": "Li4CuV5O15Cl", "space_group": "P4", "property": "magnetic ground state among collinear orders", "method": {"name": "r²SCAN+U (U = 3 eV on Cu and 1 eV on V)", "program": "dft", "known_error": "It can choose the wrong order, or give one to a crystal that really has none, and on three antiferromagnets of divalent Cu in our tests, r²SCAN with a U made the strongest coupling 1.3 to 1.9 times the measured one. Its competing phases and elements may have used any of our builds. Put on one zero, their energies agreed within 0.13 meV per atom in nine of ten, but about one magnetic run in fifty ended in another state."}, "notes": ["The moments are spins alone, and a site's is that within a sphere whose radius is about 0.4 of its atom's shortest bond.", "A label such as O3 counts that element's sites, in the structure's order.", "In our tests on ten oxides and oxychlorides of divalent Cu, the gap in r²SCAN with a U missed measured ones by 0.4 eV on average, and was from 1.0 too narrow to 0.4 too wide."], "caution": "Some of these results are doubtful; see the notes after them.", "structure": {"cell": {"a": 8.441, "c": 5.136}, "sites": [["Li", "4d", 0.1426, 0.2218, 0], ["Cu", "1a", 0, 0, 0.6802], ["V", "1b", 0.5, 0.5, 0.6351], ["V", "4d", 0.1433, 0.6363, 0.544], ["O", "1b", 0.5, 0.5, 0.3309], ["O", "2c", 0, 0.5, 0.4215], ["O", "4d", 0.0543, 0.7732, 0.7489], ["O", "4d", 0.2273, 0.7263, 0.3024], ["O", "4d", 0.2858, 0.5366, 0.7238], ["Cl", "1a", 0, 0, 0.2126]], "relaxed_in": "r²SCAN+U (U = 3 eV on Cu and 1 eV on V)", "starting_structure": "a calculated one from the Materials Project"}, "values": {"magnetic_order": "ferromagnetic", "kind_of_order_is_decided_in_this_method": false, "net_moment_μB_per_formula_unit": 1.0, "magnetisation_T": 0.032, "site_moments_μB": {"Cu": 0.71, "O3": 0.05}, "list_of_orders": [{"order": "spins opposed in all of the Cu–Cu pairs at 5.14 Å and all at 8.44 Å", "energy_meV_per_magnetic_atom": -0.2}, {"order": "spins opposed in all of the Cu–Cu pairs at 5.14 Å and half at 8.44 Å", "energy_meV_per_magnetic_atom": -0.1}, {"order": "spins opposed in all of the Cu–Cu pairs at 5.14 Å and none at 8.44 Å", "energy_meV_per_magnetic_atom": -0.1}, {"order": "spins opposed in none of the Cu–Cu pairs at 5.14 Å and all at 8.44 Å", "energy_meV_per_magnetic_atom": 0.0}, {"order": "parallel spins", "energy_meV_per_magnetic_atom": 0}]}, "ground_state": {"method": "r²SCAN+U", "program": "dft", "energy_above_hull_meV_per_atom": 64}, "notes_on_the_results": {"notes": ["By their coarse meshes of k-points, the list's energies can be several meV off.", "The lowest orders that were compared lie within 1 meV per magnetic atom of each other, so in this method the crystal would order only below about 10 K, if at all, unless other pairs of spins couple more strongly.", "The crystal's relaxation moved far from the starting structure.", "The magnetic order is undecided, since the lowest states are too close to rank with confidence. One of them has opposed spins and no net moment, and the values are for another. The pairs that Cl bridges at over 140° are Cu–Cl–Cu at 5.14 Å (180°).", "No state is clearly lower than this one, of those found from seven collinear starts. The list's distances and energies, per Cu, are from rougher runs with fewer k-points, on the structure relaxed from parallel spins. With the full k-points, and relaxed only where that promised a gain, the best other state lies 0.1 meV per Cu lower. That is so slight that parallel spins are shown by convention. The gap depends on the order: in r²SCAN+U and on the same k-points, another state, with opposed spins and no net moment, has a gap that is 0.21 eV wider. The list leaves out further states, from 0.0 up.", "The electrons with a U may settle in several states, and this is the lowest that a search found in this cell."]}}